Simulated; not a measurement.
{"formula": "TbPd2Ge2", "space_group": "I4/mmm", "property": "optical response and colour of a metal", "method": {"name": "r²SCAN", "program": "our DFT code", "known_error": "In our tests on 21 metals, its reflectance near 633 nm missed the measured one by 4 percentage points in the median, but by 19 to 28 in copper, TiN and AuAl₂, and in an earlier test by 38 in VN."}, "notes": ["The spectrum is that of independent particles, without local fields or spin–orbit coupling. The free electrons' damping isn't calculated, but taken as 0.1 eV. The transitions between bands are smeared by 0.1 eV, and their lifetimes, which would smooth peaks and dips, are left out.", "A reflectance is a flat surface's at normal incidence, and the colour is that of its mirror reflection in daylight. They and ε are means over polarisations. The film is free-standing and has that mean ε, and the sunlight is AM1.5G. The sphere is far smaller than the wavelength, and a value for a range is a mean over photon energy.", "The 4f electrons of Tb are held in the core, so every transition from or to them is missing.", "The lowest plasmon is taken as the first energy at which ε₁ rises through zero with an ε₂ under 2, or under 5 if that zero is sharp. The strongest peak of energy loss can lie far higher. Over 8 eV ε₁ often grazes zero, so the plasmon can be many eV wide, and another zero could have counted. Its energy hasn't been tested against measurement.", "The remaining notes are on the crystal's structure and ground state.", "Tb is calculated as trivalent, with its 4f electrons held in the core, so their moment and levels are left out. Its PAW file is pslibrary's, regenerated with an added f projector that was set by agreement with VASP."], "caution": "The crystal's structure or ground state is in some doubt; see the notes after the results.", "structure": {"cell": {"a": 4.235, "c": 10.141}, "sites": [["Tb", "2a", 0, 0, 0], ["Pd", "4d", 0, 0.5, 0.25], ["Ge", "4e", 0, 0, 0.3807]], "relaxed_in": "r²SCAN", "starting_structure": "a calculated one from the Materials Project"}, "values": {"unscreened_plasma_energy_of_free_electrons_eV": 5.51, "least_unscreened_plasma_energy_over_polarisations_eV": 4.65, "polarisation_of_plasmon_and_onset": "along c", "lowest_plasmon_eV": 14.92, "interband_onset_eV": null, "reflectance_percent": {"450 nm": 39, "550 nm": 44, "633 nm": 56, "650 nm": 57}, "permittivity_at_633_nm": {"ε1": -4.4, "ε2": 10}, "interband_ε2": {"0.5 eV": 36, "0.75 eV": 34, "1 eV": 25, "1.25 eV": 18, "1.5 eV": 13, "2 eV": 9.3, "3 eV": 9.0, "5 eV": 8.2}, "plasmonic_quality_−ε1/ε2_at_633_nm": 0.43, "colour_CIELAB": {"L*": 73, "a*": 7, "b*": 8, "C*": 11}, "sunlight_absorbed_by_an_opaque_piece_percent": 41, "daylight_through_a_10_nm_film_percent": 46, "width_of_hyperbolic_range_eV": 0.0, "absorption_of_a_small_sphere_in_water_um2_per_um3": {"400 to 700 nm": 24, "700 to 1350 nm": 6.6}, "mean_interband_ε2_from_800_to_2500_nm": 25}, "ground_state": {"method": "r²SCAN", "program": "our DFT code", "energy_above_hull_meV_per_atom": 0, "magnetic_order_without_4f_moments": "none"}, "notes_on_the_results": {"notes": ["The free electrons' plasma energy is 5.51 eV (4.6 across c and 6.9 along c). The plasmon is given for light polarised along c, where the crystal conducts best. That polarisation's ε₁ first rises through zero at 2.98 eV, but with an ε₂ of 6.2 that is too damped to count as a plasmon. The lowest zero that is sharp, or has little loss, is the plasmon at 14.92 eV.", "Up to 8 eV, the mean ε₂ of the transitions between bands has a local peak of 9.7 at 4.1 eV. For light polarised along c, the ε₂ of the transitions between bands is already over 1 at 0.3 eV, the lowest energy that is looked at, so no onset is given. A clear window, in which it stays under 1 just above the plasmon, is looked for only where the plasmon lies under 5 eV.", "At 633 nm, by axis, ε is −1.7 + 12i across c and −9.9 + 7.3i along c. Depending on the polarisation, it reflects 48% across c and 72% along c, a contrast of 24 points.", "The absorption of a small sphere of it in water has no strong, clear peak between 0.5 and 5 eV, but rises to 51 μm² per μm³ by 5 eV. The sphere's plasmon needs ε₁ near −3.5 and a small ε₂.", "From 2.14 eV to 2.98 eV, ε₁ is negative for one polarisation and positive for another, and that is the widest of several such stretches. But to count as hyperbolic it has to be larger in size than ε₂ in both, and no such range is 0.05 eV wide. Within that stretch it comes nearest at 2.48 eV, where ε is 4.2 + 9.7i across c and −2.9 + 5.9i along c.", "The remaining notes are on the crystal's structure and ground state.", "Learned potentials relaxed some other structures of this formula and put them higher, and DFT didn't calculate them, so one may still be lower."]}, "run_times": {"this_property": ["Our DFT code, r²SCAN single point with independent-particle optics (5 atoms, 600 k-points, 43 empty bands): 3.4 min on 4 vCPUs (AMD EPYC)."]}}